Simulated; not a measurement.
{"formula": "NdSF", "space_group": "P4/nmm", "property": "point defect", "of": {"defect": "F vacancy"}, "method": {"name": "DD-RSH-CAM supercell at one k-point, with the atoms held where r²SCAN left them after a search in PBEsol, and corrected for its size", "program": "VASP 6.6.1, with our DFT code for the band gap and the permittivities, and pydefect 0.10.1 for the correction", "known_error": "Seven anion vacancies' levels were 0.2 eV from measured ones on average."}, "notes": ["Charges from +1 to −1 were calculated, in a supercell of 48 atoms whose images lie 10.5 Å apart. There, at one mean-value k-point, away from Γ, VASP relaxed five defect structures with PBEsol, and then, with r²SCAN, the best at each charge that the defect held. A relaxation stops, often at its first step in the second functional, once it is predicted to gain under 4 meV more in the first or 8 meV in the second, and that gain is counted. One that runs out of steps may have up to 50 meV left. The size correction (after Kumagai and Oba) uses a static permittivity of 13.6 to 15.6 by axis.", "In our tests on seven alkali halides, DD-RSH-CAM's gap was within 0.45 eV of the measured one in five, and 0.8 and 1.3 eV too wide in the two fluorides. So this gap may be too wide, and levels may lie nearer one edge or both than is given.", "The remaining notes are on the crystal's structure and ground state.", "Nd is calculated as trivalent, with its 4f electrons held in the core, so their moment and levels are left out. Its PAW file is pslibrary's, regenerated with an added f projector that was set by agreement with VASP.", "The gap in r²SCAN is typically 20 to 30% too narrow, by our tests."], "caution": "Some of these results are doubtful; see the notes after them.", "values": {"host_band_gap_eV": 2.64, "stable_charges": [1, 0], "transition_levels": [{"charges": "+1/0", "above_valence_band_eV": null, "below_conduction_band_eV": null}]}, "structure": {"origin_choice": 2, "cell": {"a": 3.946, "c": 6.935}, "sites": [["Nd", "2c", 0.25, 0.25, 0.2281], ["S", "2c", 0.25, 0.25, 0.6487], ["F", "2a", 0.75, 0.25, 0]], "relaxed_in": "r²SCAN", "starting_structure": "a measured one from the Crystallography Open Database"}, "ground_state": {"method": "r²SCAN", "program": "our DFT code", "energy_above_hull_meV_per_atom": 0, "magnetic_order_without_4f_moments": "none"}, "notes_on_the_results": {"notes": ["VASP then ran DD-RSH-CAM on three of the defect's structures and on the perfect cell, with the atoms held. Those are the states that were stable in r²SCAN or might become so, and the hybrid hasn't tested any other charge. The valence-band top is the perfect cell's highest level, moved by r²SCAN's step from its k-point to the true top, and the gap of 2.6 eV is DD-RSH-CAM's by our DFT code. The 4f electrons of Nd are held in the core, so any band edge, level or trapping that they would bring is left out. DD-RSH-CAM's share of exact exchange falls from 100% at short range to 19% at long range, which is the inverse of the crystal's electronic permittivity, and is half way between at 0.4 Å.", "A carrier that is widely spread in r²SCAN isn't shown to be localised in the hybrid. In so small a cell its exchange with itself and the size correction then make its level too deep, so that isn't settled.", "As the Fermi level rises through the gap, the defect's charge goes from +1 to 0. (+1/0) isn't settled, and came out 2.54 eV above the valence-band top and 0.11 eV below the conduction-band bottom. No negative state was found to be stable in the gap (though the crossing (0/−1) lies only 0.25 eV inside the conduction band).", "Counting from the valence-band top, the study from r²SCAN's energies, in HSE06's gap of 2.2 eV, has (+1/0) shallow, about 0.024 eV from the conduction-band bottom by a hydrogen-like model.", "At a charge of +1, its 4 nearest Nd (at first 2.53 Å away) move about 0.15 Å outwards, and its 4 nearest F (at first 2.79 Å away) move by under 0.05 Å on average. At a charge of 0, with one unpaired electron and 79% of the atoms' spin on four Nd, its 4 nearest Nd (at first 2.53 Å away) move about 0.05 Å outwards, and its 4 nearest F (at first 2.79 Å away) move by under 0.05 Å on average."]}, "run_times": {"this_property": ["Our DFT code, r²SCAN DFPT permittivity and Born charges with their ground state (6 atoms, 128 k-points, 128-point k-mesh for the field's response in a reduced basis, 1,008-point k-mesh for the sum of the electric susceptibility): 97 s on 4 vCPUs (AMD EPYC).", "Our DFT code, RPA@r²SCAN dielectric matrix at one q-point with its ground state (6 atoms, 4 k-points, 969 empty bands, 150 eV screening cutoff): 4 s on 16 vCPUs (AMD EPYC).", "Our DFT code, DD-RSH-CAM single point (6 atoms, 108 k-points): 30 s on 16 vCPUs (Intel Xeon).", "Our DFT code, DD-RSH-CAM's screened stand-in single point with band energies (6 atoms, 108 k-points, bands at 2 k-points): 18 s on 16 vCPUs (AMD EPYC).", "Our DFT code, r²SCAN single point (6 atoms, 96 k-points): 5 s on 4 vCPUs (Intel Xeon).", "Our DFT code, HSE06 single point with band energies (6 atoms, 108 k-points, bands at 2 k-points): 45 s on 16 vCPUs (Intel Xeon).", "Our DFT code, r²SCAN single point with band energies (6 atoms, 216 k-points, bands at 4 k-points): 6 s on 4 vCPUs (Intel Xeon).", "Our DFT code, r²SCAN DFPT Γ-point phonons, permittivity and Born charges with their ground state (6 atoms, 128 k-points, 128-point k-mesh for the field's response in a reduced basis, 1,008-point k-mesh for the sum of the electric susceptibility): 4.0 min on 4 vCPUs (Intel Xeon).", "pydefect, finite-size charge corrections, 7 runs: 1 to 3 s each on 4 vCPUs, summing to 14 s.", "Its runs, timed or not, include those on the perfect crystal, and the semilocal search for the defect's structures."]}}